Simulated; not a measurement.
{"formula": "CsPbAsO4", "space_group": "P2_1/m", "property": "point defect", "of": {"defect": "interstitial H"}, "method": {"name": "r²SCAN supercell at one k-point, searched from several starting structures in PBEsol, corrected for its size, and set against HSE06's band edges", "program": "VASP 6.6.1, with our DFT code for the band edges and the permittivity, and pydefect 0.10.1 for the correction"}, "notes": ["Charges from +1 to −3 were calculated, in a supercell of 56 atoms whose images lie 10.3 Å apart. There, at one mean-value k-point, away from Γ, VASP relaxed 17 defect structures with PBEsol, and then, with r²SCAN, the best at each charge that the defect held. A relaxation stops, often at its first step in the second functional, once it is predicted to gain under 4 meV more in the first or 8 meV in the second, and that gain is counted. One that runs out of steps may have up to 50 meV left. The size correction (after Kumagai and Oba) uses a static permittivity of 6.4 to 10.9 by axis.", "Only its likeliest places were calculated, so a lower one may have been missed. Only the nearest neighbours are listed, so longer bonds may be left out. In such a compound of Pb, HSE06's gap may be too wide as well as too narrow, and the levels' depths err with it. The edges' error also passes into the formation energies of charged states, and of those with a shallow or localised carrier.", "The remaining notes are on the crystal's structure and ground state.", "The gap in r²SCAN is typically 20 to 30% too narrow, by our tests.", "With spin–orbit coupling a gap in r²SCAN is usually too narrow, so it needn't be nearer the real one than the gap without."], "caution": "Some of these results are doubtful; see the notes after them.", "values": {"host_band_gap_eV": 4.73, "stable_charges": [1, -1], "further_charges_may_be_stable": true, "transition_levels": [{"charges": "+1/-1", "above_valence_band_eV": 3.22, "below_conduction_band_eV": 1.51}], "formation_energy_with_fermi_level_at_valence_band_top_eV": {"+1": -1.51, "0": 2.27, "-1": 4.92}, "formation_energy_with_fermi_level_in_mid_gap_eV": 0.85, "growth_for_these_energies": {"favours_the_defect": "most", "chemical_potentials_from_elements_at_0_K_eV": {"H": -0.71}, "in_equilibrium_with": ["H₂ gas at 1000 K and 1 bar"]}}, "structure": {"cell": {"a": 6.554, "b": 6.004, "c": 8.106, "beta": 111.72}, "sites": [["Cs", "2e", 0.1963, 0.25, 0.4604], ["Pb", "2e", 0.2837, 0.25, 0.9967], ["As", "2e", 0.7668, 0.25, 0.8188], ["O", "2e", 0.9143, 0.25, 0.6882], ["O", "2e", 0.9483, 0.25, 0.0346], ["O", "4f", 0.3977, 0.5214, 0.2165]], "relaxed_in": "r²SCAN", "starting_structure": "a calculated one from the Alexandria database"}, "ground_state": {"method": "r²SCAN", "program": "our DFT code", "energy_above_hull_meV_per_atom": 18, "magnetic_order": "none"}, "notes_on_the_results": {"notes": ["Aligned by the mean electrostatic potential, HSE06's valence-band top lies 0.54 eV below r²SCAN's, and its conduction-band bottom 0.23 eV above r²SCAN's, whose gap is 3.97 eV with the supercell's settings. These values leave out spin–orbit coupling, which narrows the ground state's gap by 0.23 eV. Unless it is said below, a deep level stays put while those edges move, so its depth changes by that edge's shift.", "The level (+1/−1) takes more than one electron at once (negative U), and there the charge 0 lies 0.56 eV higher.", "At a charge of +1, it has 1 O at 1.06 Å, and one O atom has moved 1.0 Å towards it. At a charge of −1, it has 1 O at 0.99 Å, and 2 O atoms have moved 1.0 to 1.2 Å off their sites. At a charge of −3, it has 1 Pb at 1.86 Å, and one O atom has moved 1.6 Å away from it.", "The following capture's numbers are only for information, and aren't settled, since the energy of one of its two charges isn't. At a charge of −3 the defect can capture a hole from the valence-band top, which frees 3.93 eV. The atoms then rearrange, by 22.1 amu^½ Å in mass-weighted distance, and give 1.70 eV to phonons, so the emission peaks at 2.23 eV. Of that relaxation, 0.27 eV is the correction for the cell's size, mostly for the ions' polarisation beyond it. The motion and its forces are only those within the cell. An atom moves by 1.5 Å or more, so that distance is too long if a like site lies nearer. By the forces that set off that motion, the phonons' mean energy is 35 meV, and so the Huang–Rhys factor is 48. That makes the band 0.58 eV wide at half its height in the cold, and 0.75 eV at 300 K. The two states' parabolas cross 0.73 eV up, which is the classical barrier to capture without light. Any error in HSE06's gap passes into these energies. This capture is at the level (−2/−3), 3.93 eV above the valence-band top and 0.80 eV below the conduction-band bottom. That isn't among the levels above, since the state at a charge of −2 misses being stable by 0.39 eV where it comes nearest. In that state, with one unpaired electron and 62% of the atoms' spin on two Pb, it has 2 Pb at 2.07 to 2.27 Å.", "At a charge of −3 at least one starting structure didn't settle, or rearranged the whole cell, and is left out. In r²SCAN the lowest state at a charge of −1 came from the proton's own structure, and lies 0.04 eV below the best from the other starting structures. From +1 to that state the H stays bonded to O, and one As–O bond lengthens from 1.69 to 2.50 Å.", "A charge more negative than −1 would be unusual for this defect, and isn't counted. Its last electrons may be trapped on the host's atoms beside it. H is bonded at −1 as it is at +1, so it isn't a hydride there, and the two electrons are on the host. Whether a charge more negative than −1 is stable isn't known, since that turns on an energy that this method can't give.", "These numbers aren't settled, and are only for information. With the Fermi level at the valence-band top, the formation energy came out at 9.63 eV at a charge of −2 and 13.56 eV at −3. Counted from the valence-band top, the runs put the level (−1/−3) at 4.32 eV.", "H₂ is taken as no richer than at 1000 K and 1 bar, and all else is at 0 K. Steam and hydrogen's other gaseous compounds are counted only as solids at 0 K, so in a crystal that hydrogen reduces easily the true formation energy is higher. With the Fermi level less than 1.51 eV above the valence-band top its energy is below zero, so it would form until it had pushed the Fermi level back.", "The remaining notes are on the crystal's structure and ground state.", "The crystal lies 18 meV per atom above another structure of this formula, one built by analogy with a form of CsPbPO₄, in space group Pnma."], "on_the_method": {"known_error": "This sort of defect wasn't checked systematically, but donors' levels deeper than 0.1 eV were 0.4 eV from measured ones on average, and anion vacancies' 0.6 eV; formation energies were 0.5 eV off for Schottky and Frenkel pairs, nearly all in halides, and a like calculation of neutral oxygen vacancies was 0.8 eV off."}}, "run_times": {"this_property": ["Our DFT code, r²SCAN single point (14 atoms, 36 k-points): 9 s on 4 vCPUs (Intel Xeon).", "Our DFT code, HSE06 single point with band energies (14 atoms, 3×3×3 k-mesh, bands at 4 k-points): 77 s on 16 vCPUs (Intel Xeon).", "Our DFT code, r²SCAN single point with band energies (14 atoms, 80 k-points, bands at 4 k-points): 16 s on 4 vCPUs (Intel Xeon).", "Our DFT code, r²SCAN DFPT Γ-point phonons, permittivity and Born charges with their ground state (14 atoms, 36 k-points, further k-points of its own for the field's response): 56 s on 16 vCPUs (Intel Xeon).", "pydefect, finite-size charge corrections, 22 runs: 2 s each on 4 vCPUs, summing to 44 s.", "Its runs, timed or not, include those on the perfect crystal, and any on an element, but not those behind its hull of competing phases."]}}